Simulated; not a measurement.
{"formula": "Cd3SnBr8", "space_group": "R-3m", "property": "one free layer's structure and bands, and the energy to peel it off the crystal", "method": {"name": "r²SCAN+rVV10, with HSE06 for the gap that is marked so", "program": "dft", "known_error": "In our tests its exfoliation energies lay within the wide scatter of measurements for three crystals and 35% under the one measurement for a fourth, the gaps of 11 monolayers were on average a fifth narrower than tunnelling spectra give on a substrate (which itself narrows them), and the ionisation energies of three dichalcogenides were within 0.15 eV of the usual values on a substrate, so that with the narrow gaps their affinities came out 0.4 to 0.6 eV too large, while wide-gap BN's ionisation energy was 1.5 eV too small. Those tests were all without HSE06."}, "notes": ["The layer's other figures leave out spin–orbit coupling.", "The shortest contact between the crystal's layers is Br–Br.", "The layer was relaxed with about 14 Å of vacuum between its images, keeping its symmetry, and wasn't tested for distortions or unstable vibrations. Its cell is converged to about 0.3% by its stress, with any steps made between relaxations in fixed cells.", "The space group and the ground state are the bulk crystal's, as are the sizes of the errors in the later notes, though their warnings about the method hold for the layer too.", "The remaining notes are on the crystal's structure and ground state.", "The gap of a halide in r²SCAN+rVV10 is typically 25 to 35% too narrow, by our tests."], "caution": "Some of these results are doubtful; see the notes after them.", "structure": {"free_layer": {"layer_group_in_its_standard_setting": "p-3m1", "cell": {"a": 8.121, "b": 8.121, "gamma": 120.0}, "columns": ["element", "x", "y", "height_Å"], "atoms": [["Cd", 0.0, 0.5, 0.0], ["Cd", 0.5, 0.0, 0.0], ["Cd", 0.5, 0.5, 0.0], ["Sn", 0.0, 0.0, 0.0], ["Br", 0.3522, 0.1761, -1.612], ["Br", 0.8239, 0.1761, -1.612], ["Br", 0.8239, 0.6478, -1.612], ["Br", 0.3333, 0.6667, -1.543], ["Br", 0.6667, 0.3333, 1.543], ["Br", 0.1761, 0.3522, 1.612], ["Br", 0.1761, 0.8239, 1.612], ["Br", 0.6478, 0.8239, 1.612]], "relaxed_in": "r²SCAN+rVV10"}, "bulk_crystal": {"cell": {"a": 8.138, "c": 18.921}, "sites": [["Cd", "9d", 0.5, 0, 0.5], ["Sn", "3b", 0, 0, 0.5], ["Br", "6c", 0, 0, 0.2486], ["Br", "18h", 0.1572, 0.8428, 0.0822]], "relaxed_in": "r²SCAN+rVV10", "starting_structure": "a calculated one from the Alexandria database"}}, "values": {"exfoliation_energy_meV_per_Å2": 11.9, "exfoliation_energy_meV_per_atom": 57, "exfoliation_energy_from_a_better_stacking_meV_per_Å2": 12.1, "layer_band_gap_eV": 2.61, "layer_gap_is_direct": false, "layer_least_direct_gap_eV": 3.32, "layer_valence_top_at": "K", "layer_conduction_bottom_at": "Γ", "layer_band_gap_hse06_eV": 3.13, "layer_band_gap_with_spin_orbit_eV": 2.6, "layer_ionisation_energy_eV": 6.3, "layer_electron_affinity_eV": 3.68, "layer_magnetic_order": "none", "layer_thickness_between_outermost_nuclei_Å": 3.22, "layer_strain_when_freed_percent": -0.2, "layer_spacing_in_the_crystal_Å": 6.31, "shortest_contact_between_layers_Å": 3.82}, "ground_state": {"method": "r²SCAN+rVV10", "program": "dft", "energy_above_hull_meV_per_atom": 26, "magnetic_order": "none"}, "notes_on_the_results": {"notes": ["By an estimate from runs of rigid layers, the crystal would gain 0.2 meV/Å² by sliding its layers to another stacking.", "Where the edges lie is less sure than the gap, since other valleys may come close.", "In HSE06, by the DFT code, at the same positions and without spin–orbit coupling, the layer's gap is 3.13 eV, indirect by 0.75 eV. The crystal's gap in HSE06 is 2.67 eV.", "In the DFT code's r²SCAN+rVV10, the layer's gap is 2.60 eV with spin–orbit coupling and 2.61 eV without.", "The remaining notes are on the crystal's structure and ground state.", "The crystal's relaxation began in space group C2/m with 12 atoms in the primitive cell, and ended within 0.03 Å of the higher symmetry of space group R-3m."]}, "run_times": {"this_property": ["r²SCAN+rVV10 single point, 9 runs (12 atoms): from 6 s to 29 s (both of those: 45 k-points) on 4 vCPUs, summing to 1.7 min.", "r²SCAN+rVV10 relaxation in a fixed cell, 3 runs (12 atoms, 9 k-points, cell with vacuum, 4 steps): 12 to 33 s each on 4 vCPUs, summing to 70 s.", "r²SCAN+rVV10 single point with band energies, 6 runs (12 atoms, 9 k-points, cell with vacuum): from 10 s (bands at 41 k-points) to 23 s (bands at 44 k-points) on 16 vCPUs, summing to 97 s.", "HSE06 single point with band energies (12 atoms, 9 k-points, bands at 2 k-points, cell with vacuum): 31 s on 32 vCPUs (Intel Xeon).", "HSE06 single point with band energies (12 atoms, 3×3×3 k-mesh, bands at 3 k-points): 19 s on 16 vCPUs (AMD EPYC).", "r²SCAN+rVV10+SOC single point with band energies (12 atoms, 9 k-points, bands at 11 k-points, cell with vacuum): 48 s on 16 vCPUs (Intel Xeon).", "Together these used 72 vCPU-minutes."]}}